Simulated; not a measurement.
{"formula": "NbB", "space_group": "Cmcm", "property": "sound speeds, the Debye temperature, and rough estimates of the thermal conductivity", "method": {"name": "Christoffel's equation for sound, starting from the crystal as relaxed in optB88-vdW", "program": "VASP 6.6.1", "run_in": "optB88-vdW", "by_quantity": ["Debye temperature, longitudinal speed of sound, transverse speed of sound: optB88-vdW, from the elastic constants"], "in_general": "The elastic constants, from strained cells in the ground state's own method, give the speeds and the Debye temperature. Cahill's model gives the conductivity of a glass, and Slack's formula a rough one for the crystal, with no scattering calculated and the anharmonicity guessed from Poisson's ratio. In our test on 51 measured crystals, with r²SCAN's elastic constants, Slack's was typically off by a factor of 2.6, either way. The ground state's own program gives the stresses. Our own scripts fit the elastic constants to them, and apply the published formulas."}, "structure": {"cell": {"a": 3.314, "b": 8.764, "c": 3.171}, "sites": [["Nb", "4c", 0, 0.1457, 0.25], ["B", "4c", 0, 0.4417, 0.25]], "relaxed_in": "optB88-vdW", "starting_structure": "a measured one from the Crystallography Open Database"}, "values": {"longitudinal_sound_speed_of_a_polycrystal_in_km/s": 8.32, "shear_sound_speed_of_a_polycrystal_in_km/s": 5.07, "Debye_mean_of_the_sound_speeds_in_km/s": 5.59, "highest_sound_speed_in_any_direction_in_km/s": 8.69, "lowest_sound_speed_in_any_direction_in_km/s": 4.66, "acoustic_impedance_of_a_polycrystal_in_MRayl": 62.2, "Debye_temperature_from_the_elastic_constants_in_K": 737, "least_lattice_thermal_conductivity_at_300_K_by_Cahill's_model_in_W/(m_K)": 1.47, "lattice_thermal_conductivity_at_300_K_by_Slack's_formula_in_W/(m_K)": null}, "notes_on_the_results": {"notes": ["Sound, from the elastic constants by VASP's optB88-vdW: in a polycrystal 8.32 km/s lengthwise and 5.07 in shear, from a bulk modulus of 262 GPa, a shear modulus of 192 GPa and a density of 7.48 g/cm³. Its acoustic impedance is 62.2 MRayl.", "The three waves' speeds in km/s are 7.91, 5.59 and 5.19 along a; 8.25, 5.19 and 4.90 along b; 8.29, 5.59 and 4.90 along c. Over all directions they range from 4.66 to 8.69.", "Debye temperature: 737 K, from a mean speed of 5.59 km/s, which is over the single crystal's directions and weights the slowest waves most.", "Cahill's model gives 1.47 W/(m K) at 300 K for the conductivity that its lattice would have as a glass, which is roughly the least that it could have.", "In optB88-vdW it is a metal, whose electrons carry and scatter heat, so Slack's estimate is left out."]}, "run_times": {"this_calculation": ["The learned potential PET-OMat, finite-difference Hessian to precondition DFT's relaxation, 6 runs (4 atoms): 8 to 13 s each on 4 vCPUs (AMD EPYC), summing to 69 s.", "VASP, optB88-vdW relaxation in a fixed cell for the elastic constants, 6 runs (4 atoms, 11,132 k-points, 3 steps): 27 to 36 min each on 16 vCPUs, summing to 3.3 h.", "Together these used 53 vCPU-hours."]}}